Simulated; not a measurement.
{"formula": "MgGaCrO4", "space_group": "P4_122", "property": "altermagnetism and spin splitting", "method": {"name": "r²SCAN+U (U = 1 eV on Cr)", "program": "dft", "known_error": "Its classing of a given order agreed with a second analysis for all 137 antiferromagnets in our tests, so it is as sure as the calculated order and structure."}, "notes": ["The remaining notes are on the crystal's structure and ground state.", "In our tests on oxides, the gap in r²SCAN with a U missed measured ones by 0.5 eV on average, and was about as often too wide as too narrow.", "r²SCAN+U can choose the wrong magnetic order, or give one to a crystal that really has none."], "caution": "Some of these results are doubtful; see the notes after them.", "structure": {"cell": {"a": 5.909, "c": 8.326}, "sites": [["Mg", "4c", 0.2492, 0.2492, 0.375], ["Ga", "4a", 0, 0.2498, 0], ["Cr", "4b", 0.5, 0.2518, 0], ["O", "8d", 0.0234, 0.2495, 0.7613], ["O", "8d", 0.2485, 0.4775, 0.9898]], "relaxed_in": "r²SCAN+U (U = 1 eV on Cr)", "starting_structure": "a calculated one from the Open Quantum Materials Database"}, "values": {"is_altermagnet": false, "largest_spin_moment_within_a_sphere_μB": 2.45, "best_other_order_less_best_altermagnet_meV_per_magnetic_atom": -0.4}, "ground_state": {"method": "r²SCAN+U", "program": "dft", "energy_above_hull_meV_per_atom": 22, "magnetic_order": "antiferromagnetic"}, "notes_on_the_results": {"notes": ["In the calculated order, spins are opposed in all of the Cr–Cr pairs at 2.94 Å. The real crystal's pattern can be another.", "It isn't an altermagnet, since a translation takes one spin's atoms to the other's, which makes the two spins' bands the same at every k-point. Of the orders that were searched, the best altermagnet lies within 0.5 meV per Cr of it, which is too close to rank. That compares the best order of each sort on the structure and k-points of the search's rougher runs, and so leaves out what each gains by relaxing.", "The remaining notes are on the crystal's structure and ground state.", "The crystal lies 22 meV per atom above another structure of this formula, one from OQMD in space group P4_122 too but with its atoms arranged differently."]}}